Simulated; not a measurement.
{"formula": "Nb3Ge", "space_group": "Pm-3n", "property": "relaxed structure and ground state", "method": {"name": "r²SCAN+D3", "program": "dft", "in_general": "The crystal is relaxed with density functional theory in a plane-wave PAW code, using r²SCAN+D3, with spin. That is r²SCAN, a meta-GGA functional, with the D3(BJ) correction for dispersion forces. DFT starts from a learned potential's guess (PET-MAD or PET-OMat) where that lies near the starting structure, and from the starting structure too where the guess goes far. A few collinear magnetic orders are tried wherever a moment survives, and the relaxation keeps the starting symmetry unless such an order lowers it. All this is at 0 K, for perfectly ordered crystals, without zero-point energy, spin–orbit coupling or a Hubbard U. D3 adds an attraction between pairs of atoms, whose strength goes by their elements and their numbers of neighbours. It is used with Becke–Johnson damping and without its three-body term. D4 has one, but its pair terms differ too, since they depend on charges and have other fitted numbers. In the binding between layers, chains or molecules, that difference outweighed the triples in about half of 38 crystals that we compared. For some elements the pairs' strength can change abruptly with the number of neighbours, which put steps of up to 75 meV per atom in the energies of their measured crystals as we scaled the cells. Such steps turned up with Cr, Mn, Fe, Co, Ni, Ge, Mo, Tc, Ru, Pd, In, Sn, W, Re, Tl and Pb, though seldom with some of them."}, "notes": ["The dispersion term of r²SCAN+D3 can change abruptly with an atom's number of neighbours. As we scaled measured crystals' cells, this put steps of up to 5 meV per atom in the energies of some with Ge. We didn't check this crystal or its elements' references for such a step. One could make its cell and energy wrong."], "caution": "Some of these results are doubtful; see the notes after them.", "structure": {"cell": {"a": 5.119}, "sites": [["Nb", "6c", 0.25, 0, 0.5], ["Ge", "2a", 0, 0, 0]], "relaxed_in": "r²SCAN+D3", "starting_structure": "a calculated one from the Materials Project", "before_relaxation": {"space_group": "Pm-3n", "cell": {"a": 5.172}, "sites": [["Nb", "6c", 0.25, 0, 0.5], ["Ge", "2a", 0, 0, 0]]}}, "values": {"volume_Å3_per_atom": 16.76, "density_g_per_cm3": 8.7, "formation_energy_eV_per_atom": -0.354, "band_gap_eV": 0.0, "magnetic_order": "ferromagnetic", "net_spin_moment_μB_per_formula_unit": 0.5, "largest_atomic_spin_moment_μB": 0.09}, "notes_on_the_results": {"notes": ["Relaxed Nb₃Ge: space group Pm-3n, 8 atoms in the primitive cell, 16.76 Å³ per atom, 8.70 g/cm³", "Neighbours: Nb has 10 Nb (2 at 2.56 and 8 at 3.13 Å) and 4 Ge at 2.86 Å. Ge has 12 Nb at 2.86 Å [icosahedron].", "Formation energy: −0.354 eV per atom, from bcc Nb (space group Im-3m) and Ge (space group Fd-3m).", "Magnetism: undecided, since the lowest states are too close to rank with confidence. One has no moments, and the results here are for another, which is ferromagnetic, with a net moment of 0.50 μB per formula unit (μ₀M = 0.087 T). The moments within atomic spheres, whose radii are about 0.4 of each atom's shortest bond and so grow with it, are Nb 0.09 μB. DFT often gives a metal weak moments that the real one lacks, so these may not be real.", "This is the lowest state found from seven collinear starts. On the structure relaxed from parallel spins, rougher runs with fewer k-points give the states these energies in meV per Nb: parallel, 0; no moments, +1.4. With the full k-points, and relaxed only where that promised a gain, the best other state lies 1.3 meV per Nb higher.", "Band gap (r²SCAN+D3): none, so it is a metal. The density of states at the Fermi level, averaged over about 0.1 eV, is 1.33 per eV per atom. Its spin polarisation is 8%, in favour of the minority spin."]}, "run_times": {"this_calculation": ["r²SCAN+D3 single point, 8 runs: from 6 s (8 atoms, 256 k-points, light settings) to 30 s (16 atoms, 128 k-points, spin-polarised, light settings) on 4 vCPUs (Intel Xeon), summing to 2.0 min.", "r²SCAN+D3 single point, 2 runs (16 atoms, 128 k-points, spin-polarised, light settings): 5 to 6 s each on 16 vCPUs (AMD EPYC).", "r²SCAN+D3 relaxation (8 atoms, 7×7×7 k-mesh, spin-polarised, 5 steps): 15 s on 16 vCPUs (Intel Xeon).", "r²SCAN+D3 single point with band energies, 2 runs (8 atoms, 686 k-points, bands at 78 k-points, spin-polarised): 7 to 11 s each on 16 vCPUs.", "s-dftd3, D3 dispersion energies at several volumes (8 atoms): 1 s on 4 vCPUs (AMD EPYC).", "Together these used 20 vCPU-minutes."]}}